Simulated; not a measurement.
{"material": "amorphous BaSiO₃ on SiGe", "family": "amorphous insulators on silicon, germanium and other cubic channels", "design": {"channel": "SiGe", "host": "Ba", "guest": "Si", "share": 0.5, "nitrogen": 0}, "what": "one cell of amorphous BaSiO₃", "formula": "Ba21O63Si21", "method": "Quenched from the melt with the learned potential PET-MAD, which also gave the vibrations, and relaxed with its cell in r²SCAN (our DFT code). The gap with vibrations is from one snapshot, so its difference from the gap at rest is noisy. A gap is at Γ. It passes over one filled level for every 20 anions, and up to as many empty ones that are spread over fewer than ten atoms. The optical permittivity is from r²SCAN in VASP.", "check_against_measurements": {"summary": "This method failed its check, against internal photoemission from one group on 12 channels and photoemission from seven groups on silicon. Between channels, a change in the insulator's conduction edge over the channel's valence edge was 0.68 eV off (root mean square), where 0.5 was allowed and predicting no change gives 0.70. A change of insulator was 0.69 eV off for electrons, against 0.64, and 0.87 for holes, against 0.92. Without silica, both were about twice as far off as predicting no change. Against internal photoemission, the conduction edges of insulators other than silica lay 0.5 eV too low on silicon, on average, and 0.5 eV too high on germanium. Barriers for holes were 0.7 eV too high on average, and Al₂O₃'s and HfO₂'s on silicon 0.9 to 2.3 eV too high. Nine of the alloy channels weren't compared, SiGe among them. The channel's gap, which the barrier for electrons subtracts, is unchecked, as are the density, the permittivity and the bonds.", "properties": {}}, "caveats": ["By our own rule, a cell is partly crystallised if its cations' strongest Bragg peak is over half a perfect crystal's. Glassy ones have 0.15 to 0.4 of it, and some lie between.", "The hybrid's gaps of these glasses can miss those of real films by about 2 eV either way. Silica's is 9.9 eV against a measured 8.9 (Afanas'ev and Stesmans, 2000)."], "quench_ps": 13.8, "partly_crystallised": false, "density_g_cm3": 3.718, "optical_permittivity_zz": 2.519, "gap_ev": {"r2scan": 4.153, "hse06": 4.993, "dielectric_dependent_pbe0": 7.014, "dielectric_dependent_pbe0_with_vibrations": 6.969}, "cations": {"Ba": {"anions_around": 6.19, "median_bond_angstrom": 2.721}, "Si": {"anions_around": 4.0, "median_bond_angstrom": 1.628}}, "largest_force_left_ev_angstrom": 0.053, "structure_from_learned_potential": {"lattice_angstrom": [[12.585, 0.0, 0.0], [0.0, 12.585, 0.0], [0.0, 0.0, 12.585]], "sites_fractional": [["O", 0.0455, 0.27, 0.9659], ["Si", 0.8483, 0.1503, 0.063], ["O", 0.4879, 0.2463, 0.0768], ["O", 0.6461, 0.4553, 0.2171], ["O", 0.0603, 0.9736, 0.4603], ["O", 0.5005, 0.7037, 0.9847], ["Ba", 0.332, 0.9807, 0.8746], ["Ba", 0.735, 0.471, 0.754], ["Si", 0.6148, 0.3519, 0.2964], ["Ba", 0.3493, 0.2252, 0.2352], ["Ba", 0.1344, 0.1696, 0.4417], ["Ba", 0.2264, 0.3693, 0.9428], ["Ba", 0.8873, 0.3091, 0.2905], ["O", 0.7045, 0.7261, 0.9321], ["O", 0.7739, 0.0174, 0.359], ["O", 0.1611, 0.3211, 0.7621], ["Ba", 0.9841, 0.7755, 0.7797], ["O", 0.1978, 0.4228, 0.3944], ["O", 0.9623, 0.6565, 0.9433], ["Si", 0.9374, 0.3485, 0.9858], ["O", 0.4644, 0.5501, 0.1714], ["O", 0.5192, 0.9124, 0.9493], ["Si", 0.1556, 0.3928, 0.2747], ["Ba", 0.8731, 0.9587, 0.5391], ["O", 0.1211, 0.27, 0.2699], ["O", 0.1554, 0.5599, 0.9547], ["O", 0.7096, 0.6336, 0.6357], ["O", 0.1762, 0.9262, 0.7348], ["O", 0.9519, 0.9288, 0.2814], ["Si", 0.079, 0.2452, 0.7073], ["Si", 0.0712, 0.9457, 0.3348], ["Ba", 0.6186, 0.8344, 0.7772], ["O", 0.8495, 0.3577, 0.8969], ["Si", 0.8027, 0.7191, 0.608], ["O", 0.4262, 0.899, 0.4162], ["O", 0.8793, 0.5912, 0.2483], ["O", 0.1364, 0.8316, 0.3333], ["O", 0.5119, 0.0653, 0.5166], ["Ba", 0.2606, 0.8909, 0.5478], ["O", 0.6177, 0.2926, 0.8008], ["Si", 0.5165, 0.0521, 0.6478], ["O", 0.475, 0.171, 0.6939], ["Si", 0.093, 0.0219, 0.7445], ["Si", 0.9008, 0.3034, 0.5489], ["O", 0.4866, 0.0658, 0.3045], ["Si", 0.0226, 0.1582, 0.9035], ["O", 0.8633, 0.0947, 0.1784], ["Ba", 0.68, 0.1763, 0.4571], ["O", 0.9728, 0.9851, 0.7299], ["O", 0.9205, 0.6594, 0.6166], ["Ba", 0.5991, 0.0483, 0.1241], ["O", 0.5064, 0.1322, 0.8976], ["O", 0.1132, 0.073, 0.8708], ["Si", 0.4261, 0.2053, 0.9751], ["O", 0.2067, 0.6929, 0.4814], ["O", 0.4887, 0.3471, 0.3188], ["O", 0.5976, 0.6359, 0.3136], ["O", 0.2662, 0.6863, 0.2755], ["O", 0.9817, 0.204, 0.7884], ["O", 0.807, 0.2956, 0.6351], ["Ba", 0.3034, 0.6253, 0.0839], ["O", 0.9864, 0.4584, 0.0271], ["O", 0.6415, 0.0388, 0.6761], ["O", 0.7808, 0.7708, 0.4899], ["O", 0.2453, 0.4238, 0.1869], ["O", 0.4166, 0.2953, 0.8732], ["Ba", 0.3119, 0.9025, 0.2273], ["Si", 0.5846, 0.5717, 0.2037], ["Ba", 0.6185, 0.8375, 0.342], ["Si", 0.4334, 0.0287, 0.416], ["O", 0.6703, 0.2502, 0.2395], ["O", 0.0236, 0.3019, 0.6056], ["Ba", 0.0725, 0.5259, 0.5347], ["Si", 0.0043, 0.579, 0.2416], ["O", 0.8826, 0.2772, 0.0834], ["Ba", 0.6561, 0.3551, 0.027], ["O", 0.1258, 0.1267, 0.6687], ["Ba", 0.3782, 0.5206, 0.3563], ["O", 0.9083, 0.4135, 0.4819], ["O", 0.7644, 0.9089, 0.182], ["O", 0.8067, 0.8186, 0.6931], ["Ba", 0.8352, 0.7357, 0.0964], ["Si", 0.5096, 0.2287, 0.8036], ["O", 0.6152, 0.5313, 0.9191], ["Ba", 0.7745, 0.1562, 0.7889], ["O", 0.8992, 0.2011, 0.4696], ["O", 0.0638, 0.6381, 0.3414], ["O", 0.3146, 0.1546, 0.0038], ["O", 0.682, 0.3724, 0.4052], ["O", 0.5119, 0.8489, 0.1527], ["O", 0.1445, 0.026, 0.2711], ["Si", 0.8375, 0.9859, 0.2527], ["O", 0.9305, 0.1008, 0.9723], ["O", 0.0398, 0.4555, 0.2543], ["O", 0.6533, 0.6261, 0.1058], ["Si", 0.1725, 0.7092, 0.3595], ["Si", 0.0401, 0.5778, 0.0049], ["Ba", 0.7624, 0.5607, 0.4227], ["O", 0.7352, 0.1475, 0.0086], ["O", 0.3167, 0.078, 0.4336], ["O", 0.4409, 0.9582, 0.6898], ["Si", 0.6186, 0.6437, 0.978], ["O", 0.3421, 0.8315, 0.0308], ["O", 0.0521, 0.6263, 0.129], ["Si", 0.473, 0.8261, 0.0318]]}, "structure_after_r2scan": {"lattice_angstrom": [[12.741, 0.151, 0.15], [0.151, 12.535, 0.114], [0.15, 0.114, 12.538]], "sites_fractional": [["O", 0.0439, 0.2663, 0.9612], ["Si", 0.8463, 0.1507, 0.0654], ["O", 0.4866, 0.2459, 0.066], ["O", 0.6441, 0.4608, 0.2109], ["O", 0.056, 0.9641, 0.4671], ["O", 0.5076, 0.7095, 0.9836], ["Ba", 0.3322, 0.9799, 0.8726], ["Ba", 0.7397, 0.4799, 0.7523], ["Si", 0.6197, 0.3607, 0.297], ["Ba", 0.3719, 0.2359, 0.2413], ["Ba", 0.1303, 0.1634, 0.4352], ["Ba", 0.2235, 0.3597, 0.9229], ["Ba", 0.8794, 0.3219, 0.2865], ["O", 0.7126, 0.7322, 0.9353], ["O", 0.7577, 0.0183, 0.3607], ["O", 0.1535, 0.3181, 0.7465], ["Ba", 0.9822, 0.7681, 0.7717], ["O", 0.1969, 0.4255, 0.4052], ["O", 0.9689, 0.6578, 0.9437], ["Si", 0.9377, 0.3481, 0.9824], ["O", 0.4671, 0.5709, 0.1856], ["O", 0.517, 0.9192, 0.9557], ["Si", 0.1745, 0.3948, 0.2818], ["Ba", 0.8642, 0.9611, 0.5394], ["O", 0.1675, 0.2682, 0.2685], ["O", 0.1591, 0.5531, 0.9515], ["O", 0.6875, 0.6563, 0.6527], ["O", 0.175, 0.9163, 0.7381], ["O", 0.9392, 0.9305, 0.2958], ["Si", 0.0751, 0.2367, 0.7005], ["Si", 0.0597, 0.9411, 0.3399], ["Ba", 0.6193, 0.8362, 0.7793], ["O", 0.8521, 0.3602, 0.8939], ["Si", 0.7908, 0.722, 0.6144], ["O", 0.4214, 0.8927, 0.4224], ["O", 0.8856, 0.5694, 0.2463], ["O", 0.1199, 0.8244, 0.3281], ["O", 0.5076, 0.0619, 0.5124], ["Ba", 0.2484, 0.8865, 0.5451], ["O", 0.6219, 0.2999, 0.7918], ["Si", 0.522, 0.0561, 0.6435], ["O", 0.4846, 0.1802, 0.6823], ["Si", 0.092, 0.0137, 0.7472], ["Si", 0.8978, 0.2998, 0.543], ["O", 0.4806, 0.0577, 0.3028], ["Si", 0.0204, 0.1538, 0.9029], ["O", 0.8585, 0.0961, 0.1828], ["Ba", 0.6731, 0.1819, 0.4598], ["O", 0.9733, 0.98, 0.7344], ["O", 0.8964, 0.6421, 0.6231], ["Ba", 0.5961, 0.0428, 0.119], ["O", 0.5147, 0.1369, 0.886], ["O", 0.1114, 0.0674, 0.8712], ["Si", 0.4297, 0.2071, 0.9629], ["O", 0.1893, 0.6906, 0.4845], ["O", 0.4978, 0.3578, 0.3346], ["O", 0.6091, 0.6386, 0.3211], ["O", 0.2612, 0.6868, 0.2804], ["O", 0.9804, 0.1995, 0.7869], ["O", 0.8067, 0.2971, 0.6333], ["Ba", 0.3041, 0.6208, 0.0865], ["O", 0.9874, 0.4561, 0.0229], ["O", 0.6479, 0.0454, 0.6615], ["O", 0.7759, 0.7721, 0.4936], ["O", 0.2664, 0.4426, 0.2044], ["O", 0.421, 0.3013, 0.8614], ["Ba", 0.305, 0.9012, 0.2311], ["Si", 0.588, 0.5821, 0.2097], ["Ba", 0.6146, 0.8408, 0.3479], ["Si", 0.4285, 0.0226, 0.4172], ["O", 0.6652, 0.2557, 0.2361], ["O", 0.0187, 0.2872, 0.5963], ["Ba", 0.0706, 0.5138, 0.5418], ["Si", 0.0104, 0.5651, 0.2401], ["O", 0.8812, 0.2772, 0.0815], ["Ba", 0.6559, 0.3543, 0.0262], ["O", 0.1259, 0.1174, 0.668], ["Ba", 0.3778, 0.5293, 0.3679], ["O", 0.9113, 0.4119, 0.4774], ["O", 0.7643, 0.9094, 0.1835], ["O", 0.8086, 0.8231, 0.6933], ["Ba", 0.8391, 0.7335, 0.0982], ["Si", 0.5165, 0.2358, 0.7925], ["O", 0.6265, 0.5373, 0.9259], ["Ba", 0.7746, 0.1573, 0.7877], ["O", 0.8906, 0.2007, 0.4615], ["O", 0.0609, 0.6271, 0.34], ["O", 0.318, 0.1578, 0.9856], ["O", 0.6958, 0.3785, 0.3972], ["O", 0.5079, 0.8483, 0.1571], ["O", 0.1307, 0.0228, 0.2749], ["Si", 0.8284, 0.9875, 0.2572], ["O", 0.9303, 0.0987, 0.9762], ["O", 0.0546, 0.4426, 0.2504], ["O", 0.656, 0.6382, 0.1109], ["Si", 0.1618, 0.7042, 0.3602], ["Si", 0.0446, 0.5738, 0.0028], ["Ba", 0.7717, 0.5667, 0.4269], ["O", 0.7362, 0.1484, 0.0098], ["O", 0.3119, 0.0723, 0.435], ["O", 0.4524, 0.9647, 0.6983], ["Si", 0.6264, 0.6509, 0.9819], ["O", 0.343, 0.8311, 0.0349], ["O", 0.0555, 0.6185, 0.1274], ["Si", 0.4721, 0.8279, 0.0362]]}, "run_times": ["r²SCAN and HSE06 on the channel's crystal in our DFT code (8 atoms): 40 s on 16 vCPUs (AMD EPYC).", "melt, quench and vibrations of the glass with PET-MAD, 6 runs (105 atoms): 1,019 to 1,570 s each on 4 vCPUs (AMD EPYC, Intel Xeon).", "r²SCAN relaxation of the glass in our DFT code, 6 runs (105 atoms): 133 to 418 s each on 16 vCPUs (AMD EPYC).", "levels of the glass in our DFT code, once with HSE06 and twice with dielectric-dependent PBE0, 6 runs (105 atoms): 228 to 705 s each on 16 vCPUs (AMD EPYC, Intel Xeon).", "melt and quench of the insulator on the channel with PET-MAD, 10 runs (224 atoms): 584 to 1,225 s each on 16 vCPUs (AMD EPYC, Intel Xeon).", "r²SCAN relaxation of the stack in our DFT code, 10 runs (224 atoms): 192 to 566 s each on 16 vCPUs (Intel Xeon)."]}